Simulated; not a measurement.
{"series": "Wet etching by HF, with 3 further water molecules: M(OSiH₃)₂(OH)–OSiH₃", "what_changes": "the element M", "about": "These values are gathered from the members' own records, and the series may have further members that aren't given here. A pair of members is compared in the methods that have both. The methods disagree on it if two put it in opposite orders, each by more than any stated margin, and it's otherwise too close to tell if one is within that margin. Signs are counted likewise. A percentage is null where the mean size is within the margin. Agreement between methods doesn't show that they're right.", "quantities": [{"quantity": "the free-energy barrier at 25 °C, in kJ/mol, as the largest rise from the separate reactants, their complex or an intermediate", "methods_and_checks": ["Each cluster is a free molecule, whose name gives the bond that breaks after a dash, or as atoms 1 and 2 of its SMILES, and one step's rate isn't a film's etch rate. The functionals' values are def2-TZVPD single points by PySCF 2.15.1, in SMD water unless another continuum is named, on B3LYP-D4's structures, which a learned potential proposed, and with B3LYP-D4's vibrations. Any CCSD(T) is Psi4 1.11's DLPNO, with MP2's correction to the basis limit and ωB97M-V's solvation. The separate reactants are the cluster alone, and the etchant with its waters, each at 1 mol/L but for water, which is pure. Every method's barrier is along the path whose top is the lowest found by ωB97M-V, though it may start from a minimum beside that path, and every method's highest free energy is on that same path, which needn't be the lowest by the other methods. These calculations missed their check against measurements. ωB97M-V's barriers are 13 kJ/mol (17%) off on average for molecules in water, and order 49 of 53 clearly different pairs rightly, but its differences are about as far off as the measured ones are large. Against films' etch rates it's 27 kJ/mol (30%) off for Si, Ge and their compounds, and 44 (54%) too low for metals' oxides. It orders only 24 of 35 clear pairs of films rightly, and wrongly makes nitride faster than silica in dilute HF, and Ge slower than Si in H₂O₂.", {"for": ["Ti(OSiH₃)₂(OH)–OSiH₃", "Zr(OSiH₃)₂(OH)–OSiH₃", "Hf(OSiH₃)₂(OH)–OSiH₃"], "about": "A metal starts with at most four neighbours here, fewer than it has in many solids, and so may react far more easily than its film. Its levels include its uptake of water, which is taken to be fast, so they aren't like for like with a nonmetal's. It can take up only the case's own few waters, which it shares with any second metal, so it may still have too few."}], "members": [{"member": "Si(OSiH₃)₂(OH)–OSiH₃", "note": "Associative.", "ωB97M-V": 58.8, "PBE0-D3(BJ)": 63.3, "r²SCAN-D4": 52.1, "LC-ωPBE-D3(BJ)": 62.5, "CCSD(T)": 72.9, "ωB97M-V in C-PCM": 67.3}, {"member": "Ti(OSiH₃)₂(OH)–OSiH₃", "note": "Binding first.", "ωB97M-V": 51.7, "PBE0-D3(BJ)": 46.7, "r²SCAN-D4": 45.9, "LC-ωPBE-D3(BJ)": 49.6, "ωB97M-V in C-PCM": 53.2}, {"member": "Zr(OSiH₃)₂(OH)–OSiH₃", "note": "Binding first.", "ωB97M-V": 56.5, "PBE0-D3(BJ)": 48.7, "r²SCAN-D4": 51.8, "LC-ωPBE-D3(BJ)": 53.9, "ωB97M-V in C-PCM": 70.1}, {"member": "Hf(OSiH₃)₂(OH)–OSiH₃", "note": "Binding first.", "ωB97M-V": 60.3, "PBE0-D3(BJ)": 64.7, "r²SCAN-D4": 59.9, "LC-ωPBE-D3(BJ)": 62.0, "ωB97M-V in C-PCM": 62.1}], "agreement": {"margin": 4.0, "all methods": {"on_each_member's_sign": {"agree": 4, "disagree": 0}, "on_each_pair's_order": {"agree": 2, "disagree": 2, "too_close_to_tell": 2}}, "PBE0-D3(BJ) against ωB97M-V": {"on_each_member's_sign": {"agree": 4, "disagree": 0}, "on_each_pair's_order": {"agree": 2, "disagree": 0, "too_close_to_tell": 4}, "mean_difference": -0.975, "mean_absolute_difference_as_percent_of_the_mean_size": 9.5, "mean_absolute_difference_in_changes_between_members_as_percent_of_their_mean_size": 164.8}, "r²SCAN-D4 against ωB97M-V": {"on_each_member's_sign": {"agree": 4, "disagree": 0}, "on_each_pair's_order": {"agree": 3, "disagree": 0, "too_close_to_tell": 3}, "mean_difference": -4.4, "mean_absolute_difference_as_percent_of_the_mean_size": 7.7, "mean_absolute_difference_in_changes_between_members_as_percent_of_their_mean_size": 71.2}, "LC-ωPBE-D3(BJ) against ωB97M-V": {"on_each_member's_sign": {"agree": 4, "disagree": 0}, "on_each_pair's_order": {"agree": 3, "disagree": 0, "too_close_to_tell": 3}, "mean_difference": 0.175, "mean_absolute_difference_as_percent_of_the_mean_size": 4.4, "mean_absolute_difference_in_changes_between_members_as_percent_of_their_mean_size": 80.8}, "ωB97M-V in C-PCM against ωB97M-V": {"on_each_member's_sign": {"agree": 4, "disagree": 0}, "on_each_pair's_order": {"agree": 3, "disagree": 0, "too_close_to_tell": 3}, "mean_difference": 6.35, "mean_absolute_difference_as_percent_of_the_mean_size": 11.2, "mean_absolute_difference_in_changes_between_members_as_percent_of_their_mean_size": 153.0}}}, {"quantity": "the path's highest free energy above the separate reactants at 25 °C, in kJ/mol", "methods_and_checks": ["Each cluster is a free molecule, whose name gives the bond that breaks after a dash, or as atoms 1 and 2 of its SMILES, and one step's rate isn't a film's etch rate. The functionals' values are def2-TZVPD single points by PySCF 2.15.1, in SMD water unless another continuum is named, on B3LYP-D4's structures, which a learned potential proposed, and with B3LYP-D4's vibrations. Any CCSD(T) is Psi4 1.11's DLPNO, with MP2's correction to the basis limit and ωB97M-V's solvation. The separate reactants are the cluster alone, and the etchant with its waters, each at 1 mol/L but for water, which is pure. Every method's barrier is along the path whose top is the lowest found by ωB97M-V, though it may start from a minimum beside that path, and every method's highest free energy is on that same path, which needn't be the lowest by the other methods. These calculations missed their check against measurements. ωB97M-V's barriers are 13 kJ/mol (17%) off on average for molecules in water, and order 49 of 53 clearly different pairs rightly, but its differences are about as far off as the measured ones are large. Against films' etch rates it's 27 kJ/mol (30%) off for Si, Ge and their compounds, and 44 (54%) too low for metals' oxides. It orders only 24 of 35 clear pairs of films rightly, and wrongly makes nitride faster than silica in dilute HF, and Ge slower than Si in H₂O₂.", {"for": ["Ti(OSiH₃)₂(OH)–OSiH₃", "Zr(OSiH₃)₂(OH)–OSiH₃", "Hf(OSiH₃)₂(OH)–OSiH₃"], "about": "A metal starts with at most four neighbours here, fewer than it has in many solids, and so may react far more easily than its film. Its levels include its uptake of water, which is taken to be fast, so they aren't like for like with a nonmetal's. It can take up only the case's own few waters, which it shares with any second metal, so it may still have too few."}], "members": [{"member": "Si(OSiH₃)₂(OH)–OSiH₃", "ωB97M-V": 58.8, "PBE0-D3(BJ)": 63.3, "r²SCAN-D4": 52.1, "LC-ωPBE-D3(BJ)": 62.5, "CCSD(T)": 72.9, "ωB97M-V in C-PCM": 67.3}, {"member": "Ti(OSiH₃)₂(OH)–OSiH₃", "ωB97M-V": 31.8, "PBE0-D3(BJ)": 33.5, "r²SCAN-D4": 23.6, "LC-ωPBE-D3(BJ)": 34.7, "ωB97M-V in C-PCM": 35.5}, {"member": "Zr(OSiH₃)₂(OH)–OSiH₃", "ωB97M-V": -5.9, "PBE0-D3(BJ)": 13.1, "r²SCAN-D4": -4.7, "LC-ωPBE-D3(BJ)": 0.6, "ωB97M-V in C-PCM": -19.6}, {"member": "Hf(OSiH₃)₂(OH)–OSiH₃", "ωB97M-V": -14.1, "PBE0-D3(BJ)": 5.1, "r²SCAN-D4": -13.2, "LC-ωPBE-D3(BJ)": -8.3, "ωB97M-V in C-PCM": -27.1}], "agreement": {"margin": 4.0, "all methods": {"on_each_member's_sign": {"agree": 2, "disagree": 2}, "on_each_pair's_order": {"agree": 6, "disagree": 0}}, "PBE0-D3(BJ) against ωB97M-V": {"on_each_member's_sign": {"agree": 2, "disagree": 2}, "on_each_pair's_order": {"agree": 6, "disagree": 0}, "mean_difference": 11.1, "mean_absolute_difference_as_percent_of_the_mean_size": 40.1, "mean_absolute_difference_in_changes_between_members_as_percent_of_their_mean_size": 26.1}, "r²SCAN-D4 against ωB97M-V": {"on_each_member's_sign": {"agree": 4, "disagree": 0}, "on_each_pair's_order": {"agree": 6, "disagree": 0}, "mean_difference": -3.2, "mean_absolute_difference_as_percent_of_the_mean_size": 15.4, "mean_absolute_difference_in_changes_between_members_as_percent_of_their_mean_size": 14.0}, "LC-ωPBE-D3(BJ) against ωB97M-V": {"on_each_member's_sign": {"agree": 3, "disagree": 0, "too_close_to_tell": 1}, "on_each_pair's_order": {"agree": 6, "disagree": 0}, "mean_difference": 4.73, "mean_absolute_difference_as_percent_of_the_mean_size": 17.1, "mean_absolute_difference_in_changes_between_members_as_percent_of_their_mean_size": 5.0}, "ωB97M-V in C-PCM against ωB97M-V": {"on_each_member's_sign": {"agree": 4, "disagree": 0}, "on_each_pair's_order": {"agree": 6, "disagree": 0}, "mean_difference": -3.63, "mean_absolute_difference_as_percent_of_the_mean_size": 35.2, "mean_absolute_difference_in_changes_between_members_as_percent_of_their_mean_size": 32.5}}}, {"quantity": "the free energy of the whole reaction with the neutral reagent, between separate molecules with no explicit water at 25 °C, in kJ/mol", "methods_and_checks": ["Each cluster is a free molecule, whose name gives the bond that breaks after a dash, or as atoms 1 and 2 of its SMILES, and one step's rate isn't a film's etch rate. The functionals' values are def2-TZVPD single points by PySCF 2.15.1, in SMD water unless another continuum is named, on B3LYP-D4's structures, which a learned potential proposed, and with B3LYP-D4's vibrations. Any CCSD(T) is Psi4 1.11's DLPNO, with MP2's correction to the basis limit and ωB97M-V's solvation. The separate reactants are the cluster alone, and the etchant with its waters, each at 1 mol/L but for water, which is pure.", "Against eight measured equilibria, ωB97M-V's net reactions are 28 kJ/mol (109%) too favourable for the four in which HF replaces a borate's OH, and 6 (47%) off on average for the rest.", "Against the NBS tables (Wagman et al., J. Phys. Chem. Ref. Data 11, Suppl. 2, 1982), ωB97M-V in SMD hydrates a lone HF 14 kJ/mol (43%) too weakly, and a water 4 kJ/mol (16%) too strongly, which by itself makes the side with HF too high."], "members": [{"member": "Si(OSiH₃)₂(OH)–OSiH₃", "ωB97M-V": -27.0, "PBE0-D3(BJ)": -24.5, "r²SCAN-D4": -29.9, "LC-ωPBE-D3(BJ)": -22.6, "CCSD(T)": -26.2, "ωB97M-V in C-PCM": -24.2}, {"member": "Ti(OSiH₃)₂(OH)–OSiH₃", "ωB97M-V": -30.3, "PBE0-D3(BJ)": -27.1, "r²SCAN-D4": -32.3, "LC-ωPBE-D3(BJ)": -30.6, "CCSD(T)": -24.0, "ωB97M-V in C-PCM": -25.7}, {"member": "Zr(OSiH₃)₂(OH)–OSiH₃", "ωB97M-V": -35.4, "PBE0-D3(BJ)": -33.3, "r²SCAN-D4": -37.4, "LC-ωPBE-D3(BJ)": -36.5, "CCSD(T)": -30.8, "ωB97M-V in C-PCM": -28.8}, {"member": "Hf(OSiH₃)₂(OH)–OSiH₃", "ωB97M-V": -35.5, "PBE0-D3(BJ)": -33.9, "r²SCAN-D4": -37.7, "LC-ωPBE-D3(BJ)": -36.6, "CCSD(T)": -31.3, "ωB97M-V in C-PCM": -28.4}], "agreement": {"margin": 4.0, "all methods": {"on_each_member's_sign": {"agree": 4, "disagree": 0}, "on_each_pair's_order": {"agree": 2, "disagree": 0, "too_close_to_tell": 4}}, "PBE0-D3(BJ) against ωB97M-V": {"on_each_member's_sign": {"agree": 4, "disagree": 0}, "on_each_pair's_order": {"agree": 4, "disagree": 0, "too_close_to_tell": 2}, "mean_difference": 2.35, "mean_absolute_difference_as_percent_of_the_mean_size": 7.3, "mean_absolute_difference_in_changes_between_members_as_percent_of_their_mean_size": 17.0}, "r²SCAN-D4 against ωB97M-V": {"on_each_member's_sign": {"agree": 4, "disagree": 0}, "on_each_pair's_order": {"agree": 4, "disagree": 0, "too_close_to_tell": 2}, "mean_difference": -2.27, "mean_absolute_difference_as_percent_of_the_mean_size": 7.1, "mean_absolute_difference_in_changes_between_members_as_percent_of_their_mean_size": 9.5}, "LC-ωPBE-D3(BJ) against ωB97M-V": {"on_each_member's_sign": {"agree": 4, "disagree": 0}, "on_each_pair's_order": {"agree": 4, "disagree": 0, "too_close_to_tell": 2}, "mean_difference": 0.475, "mean_absolute_difference_as_percent_of_the_mean_size": 5.4, "mean_absolute_difference_in_changes_between_members_as_percent_of_their_mean_size": 56.5}, "CCSD(T) against ωB97M-V": {"on_each_member's_sign": {"agree": 4, "disagree": 0}, "on_each_pair's_order": {"agree": 4, "disagree": 0, "too_close_to_tell": 2}, "mean_difference": 3.97, "mean_absolute_difference_as_percent_of_the_mean_size": 12.4, "mean_absolute_difference_in_changes_between_members_as_percent_of_their_mean_size": 55.2}, "ωB97M-V in C-PCM against ωB97M-V": {"on_each_member's_sign": {"agree": 4, "disagree": 0}, "on_each_pair's_order": {"agree": 2, "disagree": 0, "too_close_to_tell": 4}, "mean_difference": 5.28, "mean_absolute_difference_as_percent_of_the_mean_size": 16.5, "mean_absolute_difference_in_changes_between_members_as_percent_of_their_mean_size": 48.7}}}]}